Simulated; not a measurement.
{"formula": "BaCoPdSb2", "space_group": "P4/nmm", "property": "electric field gradients and quadrupole couplings", "method": {"name": "r²SCAN", "program": "dft", "known_error": "In our tests on 74 crystals, none a known magnet or with a U, 83 quadrupole couplings lay typically 10% from the measured ones, but small ones can be far off, and in four salts with nearly degenerate d orbitals Fe's Mössbauer splittings were mostly 1.6 to 3 times too large."}, "notes": ["Spin–orbit coupling is left out, which can move the gradients at and beside Sb. In our tests it moved some heavy elements' by next to nothing, and Bi's in Bi₂Se₃ by over half.", "The gradients are those of the magnetic state, whose order, uneven filling of the orbitals or slight distortion can give a site a gradient or an asymmetry that the structure's symmetry forbids. An NQR line leaves out the hyperfine field of that order, which would split it.", "The remaining notes are on the crystal's structure and ground state.", "r²SCAN puts the magnetic metals Cr, Fe and Co too low in energy beside many of their compounds, so one that has been made can seem unstable, most of all where that element is among its competing phases.", "r²SCAN can give a metal moments that are too large, or that the real one lacks, and can choose the wrong order."], "caution": "Some of these results are doubtful; see the notes after them.", "values": {"sites": null}, "structure": {"origin_choice": 2, "cell": {"a": 4.695, "c": 10.926}, "sites": [["Ba", "2c", 0.25, 0.25, 0.2424], ["Co", "2a", 0.75, 0.25, 0], ["Pd", "2c", 0.25, 0.25, 0.6247], ["Sb", "2b", 0.75, 0.25, 0.5], ["Sb", "2c", 0.25, 0.25, 0.8813]], "relaxed_in": "r²SCAN", "starting_structure": "a calculated one from the Open Quantum Materials Database"}, "ground_state": {"method": "r²SCAN", "program": "dft", "energy_above_hull_meV_per_atom": 124, "magnetic_order": "antiferromagnetic"}, "notes_on_the_results": {"notes": ["The gradients are for atoms at rest. Vzz is the tensor's principal value of largest size, in 10²¹ V/m², and η its asymmetry. C_Q is the size of eQVzz/h, for ¹²¹Sb, which has spin 5/2 and Q = −543 mb (Stone, IAEA, INDC(NDS)-0833, 2021). A site's number counts its element's sites in the structure's order. None is given as a value, since a gradient at Sb didn't settle.", "At Sb1, Vzz = −25.2 along c and η = 0.01, so ¹²¹Sb has C_Q = 332 MHz and its highest NQR line at 99.5 MHz.", "The gradient at Sb2 didn't settle, since its Vzz of about +6.29 changes by 2.98 on a coarser mesh of k-points.", "Vzz at other sites: Ba +2.39, Co −2.39 (with η = 0.98, so of unsure sign), Pd −2.48. Vzz at Co is unsure, since it changes much with the k-points.", "At another element's site that isn't called unsure, a coarser mesh of k-points may change the gradient by up to a quarter, or by 0.04 × 10²¹ V/m² where it is small.", "The remaining notes are on the crystal's structure and ground state.", "In its magnetic order, a distortion strains the crystal by up to 0.4% and shifts atoms by up to 0.10 Å, which is averaged out in the structure that is given."]}, "run_times": {"this_property": ["r²SCAN single point with electric field gradients, 2 runs (20 atoms, spin-polarised): 7.3 min (400 k-points) and 10 min (192 k-points) on 16 vCPUs (Intel Xeon).", "r²SCAN single point (20 atoms, 192 k-points, spin-polarised): 9.4 min on 16 vCPUs (Intel Xeon).", "Together these used 7.1 vCPU-hours."]}}